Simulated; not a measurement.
{"formula": "Na2Te4O9", "space_group": "P-1", "property": "spin–orbit splittings at the band edges", "method": {"name": "r²SCAN with spin–orbit coupling", "program": "dft", "known_error": "In our tests on 11 semiconductors with no atom heavier than tellurium, r²SCAN's split-off energies were typically 5% under the measured ones (in Carrier and Wei, arXiv:cond-mat/0403409), while its gaps are usually too narrow, and its spin splittings have had only one test against measurement (Sakano et al., arXiv:1205.3005)."}, "notes": ["The bands, and so the gap, were made self-consistent with spin–orbit coupling, with no atom moved.", "The crystal has an inversion, which with time reversal keeps every level twofold, so no band's spins are split.", "Coordinates of k are in the reciprocal axes of the conventional cell.", "The remaining notes are on the crystal's structure and ground state.", "The gap in r²SCAN is typically 20 to 30% too narrow, by our tests."], "structure": {"cell": {"a": 6.901, "b": 7.389, "c": 10.528, "alpha": 109.88, "beta": 90.44, "gamma": 110.11}, "sites": [["Na", "2i", 0.0194, 0.3221, 0.3641], ["Na", "2i", 0.477, 0.7187, 0.4877], ["Te", "2i", 0.0133, 0.7864, 0.9912], ["Te", "2i", 0.0276, 0.8276, 0.3317], ["Te", "2i", 0.4572, 0.1326, 0.7841], ["Te", "2i", 0.4788, 0.2946, 0.1955], ["O", "2i", 0.0342, 0.3386, 0.8589], ["O", "2i", 0.0366, 0.3743, 0.5963], ["O", "2i", 0.0598, 0.996, 0.8845], ["O", "2i", 0.2815, 0.3588, 0.0927], ["O", "2i", 0.2846, 0.1861, 0.6665], ["O", "2i", 0.3322, 1.0007, 0.1135], ["O", "2i", 0.3387, 0.8311, 0.3343], ["O", "2i", 0.3388, 0.842, 0.7001], ["O", "2i", 0.3638, 0.3593, 0.3534]], "relaxed_in": "r²SCAN", "starting_structure": "a calculated one from the Materials Project"}, "values": {"r²SCAN_gap_without_the_coupling_eV": 3.51, "r²SCAN_gap_with_the_coupling_eV": 3.46, "valence_top_at": "near k = (0.08, −0.42, 0.08)", "conduction_bottom_at": "zone-boundary point k = (0.5, 0, −0.5)", "valence_spin_splitting_meV": 0, "valence_spin_splitting_coefficient_α_eV_Å": 0, "conduction_spin_splitting_meV": 0, "conduction_spin_splitting_coefficient_α_eV_Å": 0}, "ground_state": {"method": "r²SCAN", "program": "dft", "energy_above_hull_meV_per_atom": 0, "magnetic_order": "none"}, "notes_on_the_results": {"notes": ["Without the coupling, neither edge is a threefold level that lies clear of the other bands, so no split-off energy is given."]}, "run_times": {"this_property": ["r²SCAN+SOC single point with band energies (30 atoms, 24 k-points, with a search for the band edges over many further k-points): 31 s on 16 vCPUs (AMD EPYC)."]}}